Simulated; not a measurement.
{"film": "amorphous Ga–Zn oxide (Ga:Zn = 2:1)", "defect": "an oxygen vacancy", "method": "Plane-wave PAW DFT in VASP 6.6.1, with the potentials In_d, Ga_d_GW, Zn, O and H, at 450 eV, in a periodic amorphous cell of about 72 metal atoms, made self-consistent at the one k-point (¼, ¼, ¼). Each run begins with a rough one in PBEsol, which in a charged cell gives a BRMIX warning, as it starts from neutral atoms. Every run is a single point at a structure that r²SCAN relaxed in our DFT code, in a cell that a learned potential had quenched. A defect's structure is a minimum from a search about one site. It needn't be the lowest there, nor its charge the stable one. The cell has one defect for about 100 O, and a uniform background cancels any charge. Its O are matched to the perfect film's by the least movement, which also names any vacant site, and a distance from the defect is from the nearest of that site and its H. The O K edge is the absorption of X-rays by one O's 1s electron, in the dipole approximation, as the mean of three polarisations. The cell is made self-consistent, without spin, with a whole 1s electron or half of one taken from that O and from the cell, in the meta-GGA r²SCAN or LAK. With that density held, the empty levels are found at four special k-points. A line's energy is its level, plus the cost in total energy of the whole hole in the same functional, plus one constant for each method, which puts crystalline ZnO's highest peak at 537.6 eV, the median of seven published spectra, which span 1.1 eV. Lines are Gaussians, 1 eV wide at half height, and there are no vibrations or excitations of a second electron. Everything is for 528 to 548 eV. The edge is where the cross-section first reaches 0.25 Mb, the mean energy is weighted by it, and a peak is a maximum that stands out by 3% of the highest. An initial-state shift is the depth of r²SCAN's 1s level with no hole, less the mean in the perfect cell. For that, the levels of the half of the atoms that lie furthest from the defect are aligned with the perfect cell's. The O is the hydroxyl's, or at a vacancy the one within 4 Å whose level the vacancy changes most, up or down. It's compared with the O at the same site of the perfect film. A film's spectrum would be the mean over all its O. In, Ga and Zn count as bonded to O within 2.65, 2.35 and 2.5 Å, and to H within 2.45, 2.2 and 2.25, and H to O within 1.3.", "film's_making": "The film is modelled by 8 cubic, periodic and stoichiometric cells of 168 atoms, with no surface and no hydrogen of their own. A learned potential cooled each from a melt, at 10 K/ps from 1,900 to 700 K, at no pressure. r²SCAN relaxed the cells to zero pressure, though a cube keeps a shear stress of about 1 GPa, and aged them: it put a vacancy (neutral, and +2) or a proton at each O, or a hydride beside each metal atom, relaxed, undid that and relaxed again, and kept any form that was over 0.04 eV lower with no O–O or metal–metal bond. A wider search can still find lower ones. A sputtered or ALD film isn't made so, and its structure may differ.", "known_errors": "At three sites in r²SCAN with a whole hole, a 3×3×3 mesh in place of the four k-points changed the cross-section by 1% on average, and moved the edge and peaks by at most 0.1 eV, though a faint peak can come or go. No larger cell was tried, and no second code has repeated a spectrum.", "lab_check": "Six measured peaks of crystalline β-Ga₂O₃, In₂O₃ and Mg(OH)₂ were compared with our nearest ones. On the scale that we had fixed beforehand, from the highest peaks of ZnO and MgO, r²SCAN's with a whole hole were 1.0 eV off on average, or 30% of the peaks' spacing, which misses our bar of 15%. That matched different peaks of MgO, so after seeing the spectra we set the scale here on ZnO alone. On it the miss is 0.5 eV (15%) with a whole hole in either functional, which is no fresh test. Half a hole does as well on the oxides, but gives no separate first peak in the hydroxide. The heights weren't checked, and we found no measured spectrum of a film like these or of a defect.", "series": "O K edges: oxygen vacancies in amorphous Ga–Zn oxide (Ga:Zn = 2:1)", "cell": {"name": "cell 3, site 101", "atoms_with_no_defect": "Ga48 Zn24 O96", "side_Å": 12.69, "film's_density_g/cm³": 5.08}, "charge": "0", "metals_about_the_vacant_site_in_the_perfect_film": "Ga3", "atoms_within_4_Å_of_the_defect_or_described_below,_by_their_numbers_in_this_cell,_xyz_in_Å": "the vacant site: 0.00 0.00 0.00; Ga 7: 0.71 -1.22 0.45; Ga 31: 1.34 1.16 0.60; O 87: -0.72 -1.66 -0.68; Ga 0: -1.03 -0.31 -1.91; O 78: 1.86 1.14 -1.58; O 89: -1.30 1.55 -2.00; O 73: 2.19 -1.65 -0.76; O 76: -1.83 2.19 0.87; O 98: 0.39 1.86 2.36; O 130: 0.84 2.92 -0.03; O 108: 0.39 -0.77 -2.96; O 95: 0.39 -2.78 1.40; Ga 15: 2.11 -0.56 -2.26; O 123: -1.44 -0.58 2.87; Zn 52: -2.55 0.79 2.05; Zn 65: 0.54 2.68 -2.07; O 79: 3.09 1.00 1.27; Ga 37: -2.57 2.26 -0.78; O 131: -3.48 -0.43 0.73; Ga 3: -0.39 3.34 1.29; O 105: -2.86 -0.75 -2.12; Zn 55: -0.13 0.41 3.76; Ga 20: -0.97 -3.38 -1.43", "about_this_form": ["The film doesn't go back once this defect is undone, so its changes include a lasting rearrangement."], "O": "atom 73", "is": "the most changed O within 4 Å", "neighbours_(and_how_many_O_each_metal_has)": "Ga at 1.84 Å (5 O), Ga at 1.86 Å (4 O), Ga at 1.96 Å (3 O)", "from_the_defect_Å": 2.85, "in_the_perfect_film": "Ga at 1.84 Å (5 O), Ga at 1.85 Å (4 O), Ga at 1.86 Å (4 O)", "moved_from_there_Å": 0.14, "initial-state_shift_in_r²SCAN_eV": 0.06, "of_which_the_change_from_the_perfect_film_eV": -0.62, "absorption_in_the_perfect_film": {"cross-section_in_Mb_at_every_0.5_eV_from_528_eV": {"r²SCAN, whole hole": "0.00 0.00 0.00 0.00 0.00 0.00 0.00 0.00 0.00 0.02 0.07 0.19 0.42 0.71 0.97 1.15 1.19 1.33 1.33 1.12 0.93 0.99 1.12 1.04 0.85 0.63 0.46 0.35 0.30 0.29 0.27 0.27 0.29 0.32 0.32 0.28 0.27 0.27 0.26 0.25 0.25", "r²SCAN, half a hole": "0.00 0.00 0.00 0.00 0.00 0.00 0.00 0.00 0.02 0.04 0.10 0.19 0.32 0.46 0.66 0.77 0.91 1.15 1.33 1.31 1.23 1.34 1.47 1.43 1.27 1.01 0.71 0.54 0.46 0.38 0.35 0.38 0.42 0.43 0.37 0.33 0.32 0.31 0.29 0.27 0.29", "LAK, whole hole": "0.00 0.00 0.00 0.00 0.00 0.00 0.00 0.00 0.01 0.03 0.08 0.20 0.43 0.69 0.93 1.09 1.18 1.34 1.32 1.07 0.87 0.93 1.08 1.02 0.83 0.61 0.44 0.33 0.29 0.27 0.25 0.25 0.28 0.31 0.33 0.29 0.27 0.26 0.25 0.25 0.24"}, "peaks_in_eV_(and_Mb)": {"r²SCAN, whole hole": "536.7 (1.36), 539.0 (1.12), 544.7 (0.33)", "r²SCAN, half a hole": "537.1 (1.34), 539.1 (1.48), 544.3 (0.43)", "LAK, whole hole": "536.7 (1.37), 539.1 (1.09), 544.8 (0.33)"}, "edge_eV": {"r²SCAN, whole hole": 533.66, "r²SCAN, half a hole": 533.73, "LAK, whole hole": 533.64}, "mean_energy_eV": {"r²SCAN, whole hole": 538.84, "r²SCAN, half a hole": 539.4, "LAK, whole hole": 538.83}}, "absorption_with_the_defect": {"cross-section_in_Mb_at_every_0.5_eV_from_528_eV": {"r²SCAN, whole hole": "0.00 0.00 0.00 0.00 0.00 0.00 0.00 0.02 0.07 0.17 0.28 0.38 0.55 0.82 1.10 1.21 1.16 1.18 1.13 0.91 0.83 0.93 0.87 0.68 0.60 0.55 0.48 0.45 0.42 0.36 0.30 0.30 0.36 0.36 0.30 0.26 0.25 0.28 0.32 0.37 0.40", "r²SCAN, half a hole": "0.00 0.00 0.00 0.00 0.00 0.00 0.01 0.04 0.10 0.18 0.25 0.32 0.41 0.58 0.79 0.98 1.16 1.35 1.31 1.08 1.06 1.24 1.17 0.97 0.85 0.77 0.70 0.63 0.54 0.46 0.42 0.46 0.47 0.39 0.31 0.28 0.30 0.33 0.39 0.44 0.47", "LAK, whole hole": "0.00 0.00 0.00 0.00 0.00 0.00 0.00 0.02 0.08 0.19 0.29 0.37 0.54 0.81 1.09 1.18 1.13 1.15 1.08 0.86 0.81 0.92 0.85 0.65 0.58 0.52 0.46 0.43 0.39 0.33 0.28 0.29 0.36 0.37 0.30 0.25 0.25 0.27 0.32 0.36 0.39"}, "peaks_in_eV_(and_Mb)": {"r²SCAN, whole hole": "535.5 (1.21), 538.6 (0.94), 544.3 (0.37)", "r²SCAN, half a hole": "536.7 (1.37), 538.6 (1.25), 543.8 (0.48)", "LAK, whole hole": "535.4 (1.19), 538.6 (0.93), 544.3 (0.38)"}, "edge_eV": {"r²SCAN, whole hole": 532.84, "r²SCAN, half a hole": 533.01, "LAK, whole hole": 532.8}, "mean_energy_eV": {"r²SCAN, whole hole": 538.77, "r²SCAN, half a hole": 539.23, "LAK, whole hole": 538.74}}, "change_from_the_perfect_film_eV": {"edge": {"r²SCAN, whole hole": -0.82, "r²SCAN, half a hole": -0.72, "LAK, whole hole": -0.84}, "mean energy": {"r²SCAN, whole hole": -0.07, "r²SCAN, half a hole": -0.17, "LAK, whole hole": -0.09}}, "run_times": ["r²SCAN ground state, with core levels and field gradients, in VASP, 2 runs (167 to 168 atoms): 657 to 660 s each on 16 vCPUs (AMD EPYC, Intel Xeon).", "r²SCAN single point with a core hole, and its absorption at that density, in VASP, 2 runs (167 to 168 atoms): 1,361 to 2,174 s each on 16 vCPUs (AMD EPYC, Intel Xeon).", "r²SCAN single point with half a core hole, and its absorption at that density, in VASP, 2 runs (167 to 168 atoms): 1,278 to 1,693 s each on 16 vCPUs (AMD EPYC, Intel Xeon).", "LAK single point with a core hole, and its absorption at that density, in VASP, 2 runs (167 to 168 atoms): 1,589 to 2,070 s each on 16 vCPUs (Intel Xeon).", "LAK ground state, with core levels and field gradients, in VASP, 2 runs (167 to 168 atoms): 496 to 624 s each on 16 vCPUs (AMD EPYC, Intel Xeon)."]}